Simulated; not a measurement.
{"formula": "Zr4GaAlC2", "space_group": "P-6m2", "property": "plasma frequency and Fermi velocity", "method": {"name": "r²SCAN", "program": "The DFT code and BoltzTraP2 26.3.1", "known_error": "In our tests on 28 metals, its plasma frequencies missed the measured ones by 13% in the median and were mostly too high, most of all in the magnets Fe and FeSn, at 1.7 and 2.6 times the measured."}, "notes": ["BoltzTraP2 interpolated the bands from 132 irreducible k-points. The sums over the Fermi surface are at 300 K, without spin–orbit coupling. The plasma frequency is Drude's, unscreened. All electrons are taken to have one mean free path λ, which isn't calculated. Correlations that make electrons heavier are left out."], "structure": {"cell": {"a": 3.325, "c": 14.366}, "sites": [["Zr", "2g", 0, 0, 0.335], ["Zr", "2h", "1/3", "2/3", 0.1589], ["Ga", "1a", 0, 0, 0], ["Al", "1d", "1/3", "2/3", 0.5], ["C", "2i", "2/3", "1/3", 0.2464]], "relaxed_in": "r²SCAN", "starting_structure": "a calculated one from the Open Quantum Materials Database"}, "values": {"plasma_frequency_eV": 3.83, "rms_fermi_velocity_1e5_m_per_s": 5.71, "resistivity_times_mean_free_path_1e-16_ohm_m2": 20.0, "lowest_plasma_frequency_eV": 1.65, "highest_plasma_frequency_eV": 4.54, "resistivity_times_mean_free_path_along_best_axis_1e-16_ohm_m2": 14.5, "resistivity_times_mean_free_path_along_worst_axis_1e-16_ohm_m2": 79.1}, "ground_state": {"method": "r²SCAN", "program": "dft", "energy_above_hull_meV_per_atom": 52, "magnetic_order": "none"}, "notes_on_the_results": {"notes": ["The plasma frequency is 4.54 eV in the ab plane and 1.65 along c, with a root mean square of 3.83. On their own k-mesh, these sums have 0.30 states per eV and atom at the Fermi level.", "The resistivity times λ is 14.5 × 10⁻¹⁶ Ω m² in the ab plane and 79.1 along c, with a harmonic mean of 20.0."]}, "run_times": {"this_property": ["r²SCAN single point with band energies, 2 runs (8 atoms, 432 k-points): 14 s (bands at 72 k-points) and 17 s (bands at 132 k-points) on 4 vCPUs (AMD EPYC).", "r²SCAN single point with band energies (8 atoms, 432 k-points, bands at 320 k-points): 12 s on 16 vCPUs (AMD EPYC).", "BoltzTraP2, band interpolation and Boltzmann transport, 2 runs (8 atoms, 5 bands): 4 s (132 irreducible k-points) and 5 s (72 irreducible k-points) on 4 vCPUs (AMD EPYC).", "Together these used 5.9 vCPU-minutes."]}}